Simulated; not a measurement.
{"formula": "AgFe2S3", "space_group": "Cmce", "property": "phonon spectrum", "method": {"name": "harmonic phonons by finite displacements in r²SCAN", "program": "The DFT code for the forces and phonopy 4.13 for the interpolation, with our own scripts for the force constants and sums", "known_error": "In our tests of r²SCAN on magnetic insulators, mostly with a U, the highest optical frequency at Γ, without any longitudinal shift, was typically 1% from the measured one and at worst 35% (17 crystals), and the entropy, which lacks the spins' part, up to 22% too low (4)."}, "notes": ["The force constants are from frozen waves at 6 distinct wavevectors, on a superlattice that is at least 13 Å across.", "The LO–TO splitting is from Born charges and ε∞ found by perturbation theory with PBEsol+U, on the crystal as relaxed in PBEsol+U, with a U of 3.5 eV on Fe, so the longitudinal modes and the highest frequency are less sure than the rest.", "The optical frequencies at Γ are without the shift of the longitudinal modes.", "The sums over the modes are given whether or not the crystal survives to each temperature, and leave out anharmonicity, thermal expansion and the spins' part.", "An instability between the calculated wavevectors could be missed, as could a weak one to a uniform strain.", "The Debye temperature is that of a Debye spectrum with the same mean frequency, and can lie far from the usual one, which rests on the sound waves.", "The dispersion's lines are in the reciprocal axes of the conventional cell, and run from Γ up to the wave that doubles the primitive cell. A point with * is interpolated, which is least sure for the lowest branches, and can make a real mode imaginary. At ζ = 0 the longitudinal modes have their shift for that direction.", "Wavevectors q are in the reciprocal axes of the conventional cell.", "The remaining notes are on the crystal's structure and ground state.", "A real form can lie above another if it is made at high pressure or temperature. DFT can also misrank two forms, as r²SCAN puts rutile above anatase, and hcp Co above bcc.", "r²SCAN's large moments can open a gap in a chalcogenide or pnictide of Fe, Co or Ni that is really a metal, as FeSe is, though a real gap may also be over twice as wide.", "r²SCAN can choose the wrong magnetic order, or give one to a crystal that really has none."], "values": {"has_imaginary_modes": false, "highest_frequency_cm-1": 396, "optical_frequencies_at_gamma_cm-1": [18, 26, 38, 43, 50, 54, 56, 58, 63, 73, 73, 83, 83, 83, 84, 85, 89, 108, 111, 123, 124, 125, 128, 140, 142, 158, 165, 167, 169, 176, 188, 190, 192, 197, 203, 214, 217, 227, 227, 235, 237, 257, 258, 258, 259, 306, 310, 313, 315, 330, 333, 334, 334, 337, 344, 346, 346, 347, 348, 349, 351, 354, 359, 361, 362, 370, 370, 372, 376], "highest_longitudinal_frequency_at_gamma_cm-1": 394, "frequencies_at_zone_boundary_cm-1": {"q = (0, 0, 1/2)": [14, 14, 18, 18, 35, 35, 42, 42, 55, 55, 56, 56, 79, 79, 83, 83, 84, 84, 85, 85, 110, 110, 125, 125, 125, 125, 141, 141, 163, 163, 166, 166, 183, 183, 191, 191, 201, 201, 216, 216, 227, 227, 236, 236, 258, 258, 258, 258, 308, 308, 317, 317, 331, 331, 336, 336, 339, 339, 346, 346, 349, 349, 349, 349, 358, 358, 362, 362, 370, 370, 374, 374], "q = (1/2, 1/2, 1/2)": [38, 38, 44, 44, 51, 51, 51, 51, 53, 53, 56, 56, 73, 73, 75, 75, 87, 87, 99, 99, 116, 116, 130, 130, 132, 132, 133, 133, 169, 169, 169, 169, 174, 174, 178, 178, 203, 203, 206, 206, 227, 227, 228, 228, 259, 259, 262, 262, 298, 298, 313, 313, 322, 322, 339, 339, 347, 347, 348, 348, 351, 351, 355, 355, 359, 359, 361, 361, 378, 378, 379, 379], "q = (1, 0, 0)": [40, 40, 41, 42, 44, 46, 51, 55, 57, 58, 59, 60, 60, 60, 75, 76, 95, 96, 102, 110, 116, 120, 124, 125, 133, 140, 140, 142, 143, 146, 147, 151, 182, 184, 190, 190, 199, 204, 211, 217, 217, 217, 238, 241, 255, 256, 257, 260, 302, 310, 313, 314, 317, 318, 334, 338, 342, 343, 346, 348, 352, 353, 354, 359, 360, 362, 363, 366, 373, 382, 385, 396], "q = (1/2, 1/2, 0)": [40, 40, 43, 43, 48, 48, 51, 51, 52, 52, 58, 58, 72, 72, 75, 75, 87, 87, 99, 99, 117, 117, 129, 129, 132, 132, 134, 134, 168, 168, 169, 169, 174, 174, 178, 178, 202, 202, 207, 207, 226, 226, 228, 228, 259, 259, 262, 262, 297, 297, 314, 314, 321, 321, 341, 341, 346, 346, 349, 349, 350, 350, 356, 356, 358, 358, 362, 362, 376, 376, 380, 380], "q = (1, 0, 1/2)": [40, 40, 41, 41, 47, 47, 53, 53, 55, 55, 60, 60, 60, 60, 75, 75, 96, 96, 106, 106, 118, 118, 124, 124, 137, 137, 140, 140, 146, 146, 148, 148, 182, 182, 191, 191, 202, 202, 215, 215, 217, 217, 239, 239, 256, 256, 258, 258, 307, 307, 312, 312, 317, 317, 336, 336, 342, 342, 347, 347, 353, 353, 358, 358, 360, 360, 365, 365, 376, 376, 392, 392]}, "dispersion_cm-1": {"(ζ, 0, 0)": {"ζ = 0": [0, 0, 0, 18, 26, 38, 43, 50, 54, 56, 58, 63, 73, 73, 83, 83, 84, 84, 85, 89, 108, 111, 123, 124, 125, 128, 140, 142, 158, 165, 167, 169, 176, 188, 190, 192, 197, 203, 214, 217, 227, 227, 235, 237, 257, 258, 259, 261, 306, 310, 313, 315, 331, 333, 334, 334, 337, 344, 346, 347, 348, 349, 351, 354, 358, 359, 361, 362, 370, 370, 372, 394], "ζ = 1/2*": [25, 31, 32, 38, 39, 40, 50, 54, 55, 56, 59, 63, 70, 73, 80, 81, 88, 92, 92, 96, 105, 111, 118, 122, 127, 130, 143, 144, 148, 156, 166, 171, 178, 181, 187, 188, 198, 204, 212, 217, 222, 223, 237, 239, 256, 257, 259, 260, 306, 307, 311, 314, 322, 326, 340, 341, 341, 342, 344, 346, 348, 353, 353, 356, 357, 360, 361, 362, 373, 378, 378, 395], "ζ = 1": [40, 40, 41, 42, 44, 46, 51, 55, 57, 58, 59, 60, 60, 60, 75, 76, 95, 96, 102, 110, 116, 120, 124, 125, 133, 140, 140, 142, 143, 146, 147, 151, 182, 184, 190, 190, 199, 204, 211, 217, 217, 217, 238, 241, 255, 256, 257, 260, 302, 310, 313, 314, 317, 318, 334, 338, 342, 343, 346, 348, 352, 353, 354, 359, 360, 362, 363, 366, 373, 382, 385, 396]}, "(0, ζ, 0)": {"ζ = 0": [0, 0, 0, 18, 26, 40, 43, 50, 54, 56, 58, 63, 73, 73, 83, 83, 84, 84, 85, 89, 108, 111, 123, 124, 125, 128, 140, 142, 158, 165, 167, 169, 176, 188, 190, 192, 197, 203, 214, 217, 227, 235, 236, 237, 257, 258, 258, 259, 306, 310, 314, 315, 330, 333, 334, 334, 337, 344, 346, 346, 347, 349, 349, 351, 354, 361, 362, 367, 370, 370, 372, 376], "ζ = 1/2*": [37, 39, 44, 44, 44, 48, 50, 51, 54, 54, 56, 57, 69, 69, 76, 81, 83, 86, 102, 105, 106, 108, 126, 130, 131, 133, 151, 153, 154, 160, 167, 168, 170, 170, 182, 188, 200, 205, 207, 208, 225, 226, 227, 229, 258, 259, 261, 263, 296, 301, 314, 316, 317, 320, 340, 342, 343, 345, 350, 350, 350, 352, 355, 357, 359, 360, 364, 365, 371, 372, 377, 384], "ζ = 1": [40, 40, 41, 42, 44, 46, 51, 55, 57, 58, 59, 60, 60, 60, 75, 76, 95, 96, 102, 110, 116, 120, 124, 125, 133, 140, 140, 142, 143, 146, 147, 151, 182, 184, 190, 190, 199, 204, 211, 217, 217, 217, 238, 241, 255, 256, 257, 260, 302, 310, 313, 314, 317, 318, 334, 338, 342, 343, 346, 348, 352, 353, 354, 359, 360, 362, 363, 366, 373, 382, 385, 396]}, "(0, 0, ζ)": {"ζ = 0": [0, 0, 0, 20, 26, 38, 43, 50, 54, 56, 58, 63, 73, 74, 83, 83, 83, 84, 85, 89, 108, 111, 123, 124, 125, 128, 140, 142, 158, 165, 167, 171, 176, 188, 190, 192, 199, 203, 214, 217, 227, 231, 235, 237, 257, 258, 258, 259, 306, 310, 313, 318, 330, 333, 334, 334, 337, 344, 346, 346, 347, 348, 349, 351, 357, 359, 361, 362, 370, 370, 372, 376], "ζ = 1/4*": [8, 10, 18, 19, 24, 39, 43, 48, 54, 56, 57, 59, 76, 77, 82, 83, 83, 84, 85, 88, 109, 111, 124, 125, 125, 127, 140, 142, 160, 165, 166, 167, 179, 187, 190, 191, 200, 203, 215, 217, 227, 230, 235, 237, 258, 258, 258, 258, 307, 309, 315, 318, 331, 333, 334, 336, 336, 342, 346, 347, 347, 348, 349, 350, 357, 359, 361, 362, 369, 372, 372, 376], "ζ = 1/2": [14, 14, 18, 18, 35, 35, 42, 42, 55, 55, 56, 56, 79, 79, 83, 83, 84, 84, 85, 85, 110, 110, 125, 125, 125, 125, 141, 141, 163, 163, 166, 166, 183, 183, 191, 191, 201, 201, 216, 216, 227, 227, 236, 236, 258, 258, 258, 258, 308, 308, 317, 317, 331, 331, 336, 336, 339, 339, 346, 346, 349, 349, 349, 349, 358, 358, 362, 362, 370, 370, 374, 374]}}, "density_of_states": {"bin_width_cm-1": 20, "percent_of_modes": [0, 4, 12, 5, 5, 4, 6, 5, 5, 4, 5, 5, 4, 2, 1, 6, 4, 14, 7, 2]}, "mean_frequency_cm-1": 204, "mean_frequency_by_element_cm-1": {"Ag": 71, "Fe": 200, "S": 251}, "debye_temperature_of_the_mean_frequency_K": 392, "widest_gap_cm-1": 32, "branch_groups": [{"branches": 44, "range_cm-1": [0, 241], "kinetic_energy_percent": {"S": 38, "Fe": 35, "Ag": 27}}, {"branches": 4, "range_cm-1": [255, 263], "kinetic_energy_percent": {"Fe": 50, "S": 49}}, {"branches": 24, "range_cm-1": [295, 396], "kinetic_energy_percent": {"S": 73, "Fe": 27}}], "zero_point_energy_meV_per_atom": 38.0, "vibrational_free_energy_meV_per_atom": {"50 K": 37, "100 K": 33, "200 K": 14, "298 K": -15, "600 K": -144, "1000 K": -375}, "vibrational_entropy_J_per_K_mol_atoms": {"50 K": 4.9, "100 K": 11.9, "200 K": 23.7, "298 K": 32.3, "600 K": 48.8, "1000 K": 61.3}, "isochoric_heat_capacity_J_per_K_mol_atoms": {"50 K": 7.1, "100 K": 13.5, "200 K": 20.2, "298 K": 22.5, "600 K": 24.3, "1000 K": 24.7}, "isochoric_specific_heat_at_298_K_J_per_g_K": 0.428, "mean_on_site_force_constant_N_per_m": {"Ag": 47, "Fe": 170, "S": 139}, "rms_displacement_along_one_axis_at_298_K_Å": {"Ag": 0.163, "Fe": 0.115, "S": 0.124}, "rms_displacement_along_one_axis_at_0_K_Å": {"Ag": 0.054, "Fe": 0.048, "S": 0.055}, "rms_displacement_by_axis_at_298_K_Å": {"Ag": {"a": 0.154, "b": 0.152, "c": 0.183}, "Fe": {"a": 0.107, "b": 0.111, "c": 0.126}, "S": {"a": 0.115, "b": 0.122, "c": 0.133}}}, "structure": {"cell": {"a": 11.589, "b": 6.589, "c": 12.943}, "sites": [["Ag", "8f", 0, 0.1451, 0.1956], ["Fe", "16g", 0.1648, 0.1592, 0.4372], ["S", "8f", 0, 0.2082, 0.876], ["S", "16g", 0.1768, 0.172, 0.6144]], "relaxed_in": "r²SCAN", "starting_structure": "a measured one from the Crystallography Open Database"}, "ground_state": {"method": "r²SCAN", "program": "dft", "energy_above_hull_meV_per_atom": 6, "magnetic_order": "antiferromagnetic"}, "notes_on_the_results": {"notes": ["The zone's boundary is listed only where a wave doubles the cell. The softest mode there has 36% of its kinetic energy on Ag, 35% on Fe and 29% on S, and moves the atoms mostly along b.", "The forces are those of its calculated antiferromagnetic order at 0 K.", "The remaining notes are on the crystal's structure and ground state.", "The crystal lies 6 meV per atom above another structure of this formula, a measured one (COD 9013697) in space group P2_1/c."]}, "run_times": {"this_property": ["r²SCAN single point, 87 runs (spin-polarised): from 88 s (24 atoms, 128 k-points) to 10 min (48 atoms, 64 k-points) on 16 vCPUs (AMD EPYC), summing to 6.3 h.", "PBEsol+U single point (24 atoms, 24 k-points, spin-polarised): 51 s on 4 vCPUs (AMD EPYC).", "PBEsol+U single point (24 atoms, 108 k-points, spin-polarised): 34 s on 16 vCPUs (AMD EPYC).", "PBEsol+U relaxation (24 atoms, 24 k-points, spin-polarised, 6 steps): 34 s on 16 vCPUs (AMD EPYC).", "PBEsol+U single point with band energies, 2 runs (24 atoms, 108 k-points, spin-polarised): 45 s (bands at 4 k-points) and 71 s (bands at 50 k-points) on 16 vCPUs (AMD EPYC).", "PBEsol+U DFPT permittivity and Born charges with their ground state (24 atoms, 48 k-points, 192-point k-mesh for the field's response in a reduced basis, spin-polarised): 17 min on 16 vCPUs (AMD EPYC).", "phonopy, phonon spectrum and thermal properties from given force constants (24 atoms): 5 s on 4 vCPUs (AMD EPYC).", "phonopy, phonon density of states from given force constants (24 atoms): 3 s on 4 vCPUs (AMD EPYC).", "phonopy, phonon dispersion from given force constants (24 atoms): 2 s on 4 vCPUs (AMD EPYC).", "Together these used 107 vCPU-hours."]}}